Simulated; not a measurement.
{"material": "amorphous Sn₀.₉Si₀.₁O₂ on InGaAs₂", "family": "amorphous insulators on silicon, germanium and other cubic channels", "design": {"channel": "InGaAs2", "host": "Sn", "guest": "Si", "share": 0.1, "nitrogen": 0}, "what": "one periodic stack of amorphous Sn₀.₉Si₀.₁O₂ and InGaAs₂(001), with two interfaces", "formula": "Ga24In24Sn45As40O112Si5", "method": "A stack is periodic, with two abrupt interfaces on InGaAs₂(001), and has no native oxide, interlayer, hydrogen or fixed charge. Both of the channel's faces end in Ga and In. The insulator has just enough extra anions to take the electrons of the faces' cut bonds. The channel is an unstrained, ordered cell of eight atoms, and not a random alloy. The insulator was melted and quenched between the faces by the learned potential PET-MAD, with every mass set to 25 u, under restraints that keep the channel whole, its back bonds free of anions, the anions apart and the film unpolarised. Then r²SCAN relaxed it for up to about eight steps at one k-point, with the channel's inner planes held, and lined up the two sides by the potentials at their atoms. The insulator's edges are medians over 6 cells of the glass alone, which PET-MAD quenched and r²SCAN relaxed. They are from PBE0 with 1/ε∞ of exact exchange, in one snapshot of PET-MAD's zero-point and 300 K vibrations. The channel's edges are HSE06's at r²SCAN's lattice, with the valence edge raised as spin–orbit coupling raises r²SCAN's. The code is our DFT code, but for the channel's lattice and spin–orbit shift and the glass's ε∞, which are VASP's.", "check_against_measurements": {"summary": "This method failed its check, against internal photoemission from one group on 12 channels and photoemission from seven groups on silicon. Between channels, a change in the insulator's conduction edge over the channel's valence edge was 0.68 eV off (root mean square), where 0.5 was allowed and predicting no change gives 0.70. A change of insulator was 0.69 eV off for electrons, against 0.64, and 0.87 for holes, against 0.92. Without silica, both were about twice as far off as predicting no change. Against internal photoemission, the conduction edges of insulators other than silica lay 0.5 eV too low on silicon, on average, and 0.5 eV too high on germanium. Barriers for holes were 0.7 eV too high on average, and Al₂O₃'s and HfO₂'s on silicon 0.9 to 2.3 eV too high. Nine of the alloy channels weren't compared, SiGe among them. The channel's gap, which the barrier for electrons subtracts, is unchecked, as are the density, the permittivity and the bonds.", "properties": {}}, "caveats": ["The potential feels no long-range field, and it sets where the ions near the interface end up, and so the interface's dipole. Melting eight pairs again in r²SCAN moved their mean barriers by up to 0.7 eV, and the standard errors leave that out.", "A stack has a gap if r²SCAN gives it over 0.3 eV at its one k-point. The others are averaged in, and the mean is unsound if they are the majority.", "By our own rule, a cell is partly crystallised if its cations' strongest Bragg peak is over half a perfect crystal's. Glassy ones have 0.15 to 0.4 of it, and some lie between.", "The hybrid's gaps of these glasses can miss those of real films by about 2 eV either way. Silica's is 9.9 eV against a measured 8.9 (Afanas'ev and Stesmans, 2000)."], "this_stack": {"electron_barrier_ev": null, "hole_barrier_ev": null, "r2scan_gap_at_one_k_point_ev": 0.063}, "mean_of_all_stacks": {"electron_barrier_ev": null, "hole_barrier_ev": null, "percent_with_a_gap": 10.0}, "partly_crystallised": false, "strongest_bragg_peak_of_the_cations": 0.165, "mean_atom_of_the_channel_faces": {"bonds_to_insulator_anions": 2.562, "bonds_to_insulator_cations": 0.0, "bonds_along_the_face": 0.0, "share_with_under_four_bonds": 0.0}, "largest_force_left_ev_angstrom": 0.113, "quench_ps": 13.8, "structure_from_learned_potential": {"lattice_angstrom": [[11.782, 0.0, 0.0], [0.0, 11.782, 0.0], [0.0, 0.0, 34.69]], "sites_fractional": [["Ga", 0.9992, 0.9894, 0.421], ["In", 0.2106, 0.2031, 0.4317], ["Ga", 0.0413, 0.5149, 0.4444], ["In", 0.244, 0.7269, 0.4347], ["Ga", 0.5354, 0.0499, 0.4199], ["In", 0.7668, 0.2642, 0.4192], ["Ga", 0.5326, 0.531, 0.4193], ["In", 0.7674, 0.7511, 0.4194], ["As", 0.1203, 0.3775, 0.3908], ["As", 0.3873, 0.1447, 0.3822], ["As", 0.1357, 0.8744, 0.3839], ["As", 0.3865, 0.6358, 0.3822], ["As", 0.6309, 0.3888, 0.378], ["As", 0.8943, 0.1286, 0.3784], ["As", 0.6168, 0.8809, 0.3841], ["As", 0.9072, 0.6224, 0.3822], ["Ga", 0.0064, 0.2584, 0.3405], ["In", 0.2609, 0.0068, 0.3405], ["Ga", 0.0067, 0.7557, 0.3411], ["In", 0.2518, 0.4994, 0.3424], ["Ga", 0.5068, 0.2599, 0.3393], ["In", 0.7511, 0.003, 0.34], ["Ga", 0.5018, 0.7583, 0.3404], ["In", 0.7663, 0.5157, 0.3385], ["As", 0.1151, 0.125, 0.2972], ["As", 0.385, 0.375, 0.2972], ["As", 0.1151, 0.625, 0.2972], ["As", 0.385, 0.875, 0.2972], ["As", 0.6151, 0.125, 0.2972], ["As", 0.885, 0.375, 0.2972], ["As", 0.6151, 0.625, 0.2972], ["As", 0.885, 0.875, 0.2972], ["Ga", 0.0, 0.0, 0.2547], ["In", 0.25, 0.25, 0.2547], ["Ga", 0.0, 0.5, 0.2547], ["In", 0.25, 0.75, 0.2547], ["Ga", 0.5, 0.0, 0.2547], ["In", 0.75, 0.25, 0.2547], ["Ga", 0.5, 0.5, 0.2547], ["In", 0.75, 0.75, 0.2547], ["As", 0.1151, 0.375, 0.2123], ["As", 0.385, 0.125, 0.2123], ["As", 0.1151, 0.875, 0.2123], ["As", 0.385, 0.625, 0.2123], ["As", 0.6151, 0.375, 0.2123], ["As", 0.885, 0.125, 0.2123], ["As", 0.6151, 0.875, 0.2123], ["As", 0.885, 0.625, 0.2123], ["Ga", 0.0, 0.25, 0.1698], ["In", 0.25, 0.0, 0.1698], ["Ga", 0.0, 0.75, 0.1698], ["In", 0.25, 0.5, 0.1698], ["Ga", 0.5, 0.25, 0.1698], ["In", 0.75, 0.0, 0.1698], ["Ga", 0.5, 0.75, 0.1698], ["In", 0.75, 0.5, 0.1698], ["As", 0.1151, 0.125, 0.1274], ["As", 0.385, 0.375, 0.1274], ["As", 0.1151, 0.625, 0.1274], ["As", 0.385, 0.875, 0.1274], ["As", 0.6151, 0.125, 0.1274], ["As", 0.885, 0.375, 0.1274], ["As", 0.6151, 0.625, 0.1274], ["As", 0.885, 0.875, 0.1274], ["Ga", 0.9987, 0.0032, 0.0857], ["In", 0.2516, 0.2482, 0.0821], ["Ga", 0.9978, 0.4995, 0.0843], ["In", 0.2486, 0.7529, 0.0837], ["Ga", 0.4983, 0.0061, 0.0838], ["In", 0.7481, 0.2511, 0.0834], ["Ga", 0.506, 0.499, 0.085], ["In", 0.751, 0.746, 0.0818], ["As", 0.1077, 0.3715, 0.0395], ["As", 0.3861, 0.1243, 0.0384], ["As", 0.12, 0.8892, 0.0444], ["As", 0.3926, 0.6249, 0.0451], ["As", 0.6195, 0.383, 0.0399], ["As", 0.8952, 0.1338, 0.0455], ["As", 0.6141, 0.8831, 0.0404], ["As", 0.8901, 0.6188, 0.0383], ["Ga", 0.0096, 0.2478, 0.988], ["In", 0.2402, 0.0081, 0.9914], ["Ga", 0.0097, 0.761, 0.001], ["In", 0.2333, 0.5233, 0.0072], ["Ga", 0.5086, 0.25, 0.9976], ["In", 0.7751, 0.9963, 0.0042], ["Ga", 0.475, 0.7737, 0.0017], ["In", 0.777, 0.4697, 0.9912], ["O", 0.4569, 0.9966, 0.6846], ["O", 0.3564, 0.8494, 0.9775], ["O", 0.7695, 0.2683, 0.4807], ["O", 0.1587, 0.4872, 0.485], ["O", 0.1318, 0.0997, 0.5318], ["O", 0.2985, 0.1062, 0.9472], ["O", 0.7811, 0.2168, 0.8879], ["O", 0.3288, 0.2121, 0.5604], ["O", 0.8164, 0.805, 0.8291], ["O", 0.6912, 0.4907, 0.5029], ["O", 0.518, 0.3574, 0.5927], ["Sn", 0.2891, 0.6929, 0.7708], ["Sn", 0.1586, 0.8596, 0.6752], ["O", 0.1892, 0.9046, 0.5614], ["O", 0.0389, 0.1323, 0.4485], ["Si", 0.9317, 0.6313, 0.9251], ["Sn", 0.3839, 0.5975, 0.6957], ["Si", 0.1501, 0.2798, 0.6463], ["Sn", 0.4009, 0.7136, 0.5183], ["Sn", 0.2302, 0.0777, 0.5794], ["Sn", 0.9709, 0.7874, 0.4844], ["O", 0.8926, 0.7188, 0.753], ["Sn", 0.9891, 0.1136, 0.5029], ["Sn", 0.3488, 0.6129, 0.8607], ["O", 0.5037, 0.0794, 0.4713], ["Sn", 0.3524, 0.1385, 0.6791], ["O", 0.1205, 0.6561, 0.6016], ["Sn", 0.6041, 0.3417, 0.7162], ["O", 0.0606, 0.711, 0.5294], ["Sn", 0.5749, 0.4818, 0.796], ["Sn", 0.4391, 0.9175, 0.6294], ["O", 0.3197, 0.0464, 0.6269], ["O", 0.1409, 0.9074, 0.944], ["O", 0.6728, 0.3899, 0.6595], ["O", 0.7738, 0.0551, 0.8206], ["O", 0.4705, 0.4482, 0.6895], ["O", 0.0168, 0.1075, 0.9005], ["Si", 0.8319, 0.8219, 0.8744], ["O", 0.3504, 0.0194, 0.5374], ["O", 0.8998, 0.7069, 0.8877], ["Sn", 0.771, 0.9201, 0.5435], ["O", 0.2931, 0.2812, 0.4798], ["O", 0.9051, 0.5587, 0.6306], ["O", 0.4793, 0.3536, 0.7646], ["O", 0.4166, 0.7161, 0.7339], ["O", 0.5541, 0.0239, 0.6074], ["O", 0.6344, 0.9944, 0.5254], ["Sn", 0.8204, 0.6609, 0.7997], ["O", 0.552, 0.2444, 0.5177], ["O", 0.7806, 0.9613, 0.5978], ["O", 0.7097, 0.027, 0.664], ["O", 0.8661, 0.3151, 0.976], ["O", 0.5386, 0.605, 0.5457], ["Sn", 0.6665, 0.697, 0.9281], ["O", 0.0844, 0.236, 0.6832], ["O", 0.6135, 0.8361, 0.6323], ["O", 0.0214, 0.7014, 0.9501], ["O", 0.8062, 0.6104, 0.9474], ["O", 0.3046, 0.8174, 0.6453], ["Sn", 0.31, 0.6651, 0.6119], ["O", 0.6219, 0.6037, 0.885], ["O", 0.2409, 0.6106, 0.6635], ["O", 0.9082, 0.879, 0.9808], ["O", 0.0461, 0.5229, 0.7078], ["O", 0.07, 0.6747, 0.4513], ["O", 0.9594, 0.1781, 0.8166], ["O", 0.0898, 0.2994, 0.9422], ["O", 0.4353, 0.4741, 0.9007], ["O", 0.7106, 0.7561, 0.5521], ["Sn", 0.3143, 0.364, 0.7553], ["O", 0.1798, 0.6896, 0.9955], ["Sn", 0.3399, 0.3645, 0.5808], ["Sn", 0.1797, 0.1677, 0.9154], ["O", 0.7002, 0.203, 0.733], ["Sn", 0.1249, 0.4293, 0.9065], ["Sn", 0.0563, 0.8143, 0.5801], ["O", 0.2824, 0.6387, 0.5526], ["O", 0.2903, 0.2734, 0.6452], ["O", 0.0649, 0.9337, 0.4819], ["O", 0.0732, 0.91, 0.6272], ["O", 0.0662, 0.3606, 0.8555], ["O", 0.6621, 0.6228, 0.8054], ["Sn", 0.6108, 0.0676, 0.7067], ["O", 0.5112, 0.2075, 0.6928], ["O", 0.0382, 0.7352, 0.6772], ["O", 0.1676, 0.1253, 0.7781], ["O", 0.1806, 0.3668, 0.7919], ["O", 0.2909, 0.8139, 0.4863], ["Sn", 0.0606, 0.5683, 0.6529], ["O", 0.277, 0.0696, 0.4657], ["O", 0.1212, 0.2037, 0.6056], ["O", 0.4195, 0.5311, 0.8164], ["Sn", 0.1018, 0.1292, 0.7272], ["O", 0.6277, 0.1706, 0.9763], ["O", 0.1283, 0.6263, 0.7837], ["Sn", 0.0393, 0.6719, 0.7334], ["Sn", 0.6663, 0.128, 0.4926], ["O", 0.2807, 0.2284, 0.723], ["O", 0.6867, 0.9829, 0.7475], ["O", 0.6799, 0.3883, 0.9375], ["Sn", 0.8065, 0.0893, 0.7666], ["O", 0.2967, 0.5264, 0.7407], ["Sn", 0.3313, 0.4461, 0.4795], ["Sn", 0.7968, 0.436, 0.6193], ["O", 0.9024, 0.9377, 0.8855], ["O", 0.9318, 0.8668, 0.5422], ["O", 0.8101, 0.724, 0.4813], ["O", 0.8986, 0.8791, 0.4394], ["O", 0.3513, 0.6132, 0.4735], ["Si", 0.3547, 0.4011, 0.931], ["O", 0.4342, 0.7806, 0.5845], ["O", 0.1989, 0.02, 0.6952], ["O", 0.9424, 0.0806, 0.7336], ["Sn", 0.7535, 0.2247, 0.9432], ["O", 0.2732, 0.3253, 0.9028], ["Sn", 0.8462, 0.3983, 0.5117], ["Sn", 0.2213, 0.9562, 0.504], ["Sn", 0.5323, 0.4729, 0.6359], ["Sn", 0.0837, 0.4978, 0.819], ["O", 0.335, 0.7056, 0.9078], ["Sn", 0.597, 0.7086, 0.5924], ["O", 0.0693, 0.1023, 0.9755], ["O", 0.6792, 0.1104, 0.4335], ["O", 0.6686, 0.4612, 0.7484], ["O", 0.2541, 0.4909, 0.9466], ["O", 0.4262, 0.3428, 0.9642], ["O", 0.9797, 0.5083, 0.9146], ["O", 0.911, 0.4553, 0.463], ["O", 0.1807, 0.407, 0.5606], ["Sn", 0.9792, 0.9865, 0.9413], ["O", 0.4734, 0.6444, 0.646], ["O", 0.4657, 0.4201, 0.4477], ["Sn", 0.1209, 0.2189, 0.8223], ["O", 0.5669, 0.6845, 0.9711], ["O", 0.5368, 0.7791, 0.4954], ["O", 0.9021, 0.3071, 0.6141], ["O", 0.2152, 0.1448, 0.8602], ["O", 0.1797, 0.7805, 0.7323], ["Sn", 0.1263, 0.5585, 0.5385], ["Sn", 0.233, 0.7655, 0.9474], ["O", 0.9223, 0.5363, 0.8169], ["Sn", 0.0273, 0.3338, 0.5781], ["O", 0.3636, 0.4979, 0.6129], ["O", 0.4093, 0.4258, 0.5307], ["O", 0.9626, 0.2667, 0.5282], ["O", 0.1879, 0.5448, 0.8647], ["O", 0.971, 0.4793, 0.5487], ["Sn", 0.6044, 0.44, 0.8903], ["Si", 0.6712, 0.9691, 0.6247], ["O", 0.8264, 0.0697, 0.9518], ["O", 0.618, 0.3789, 0.8394], ["O", 0.7187, 0.8319, 0.9019], ["O", 0.6365, 0.6295, 0.4414], ["Sn", 0.8806, 0.1071, 0.8612], ["O", 0.6631, 0.5604, 0.611], ["O", 0.7453, 0.3825, 0.5627], ["Sn", 0.3931, 0.1591, 0.5052], ["Sn", 0.5831, 0.4057, 0.5398], ["Sn", 0.6586, 0.6619, 0.4999], ["O", 0.8353, 0.0528, 0.5081], ["O", 0.3141, 0.7394, 0.824], ["O", 0.1097, 0.4065, 0.6323]]}, "structure_after_r2scan": {"lattice_angstrom": [[11.782, 0.0, 0.0], [0.0, 11.782, 0.0], [0.0, 0.0, 34.69]], "sites_fractional": [["Ga", 0.9824, 0.9797, 0.4176], ["In", 0.1991, 0.1771, 0.4324], ["Ga", 0.0238, 0.4982, 0.4416], ["In", 0.231, 0.7122, 0.4353], ["Ga", 0.524, 0.0373, 0.4194], ["In", 0.7554, 0.2503, 0.4211], ["Ga", 0.5236, 0.517, 0.4189], ["In", 0.7556, 0.7439, 0.4199], ["As", 0.1174, 0.364, 0.3919], ["As", 0.3799, 0.1392, 0.3828], ["As", 0.129, 0.8664, 0.3852], ["As", 0.3808, 0.63, 0.3832], ["As", 0.6261, 0.3784, 0.3789], ["As", 0.885, 0.1242, 0.3777], ["As", 0.6082, 0.8721, 0.3841], ["As", 0.8994, 0.6166, 0.3831], ["Ga", 0.0033, 0.2542, 0.3402], ["In", 0.2548, 0.0003, 0.3408], ["Ga", 0.0021, 0.7501, 0.3412], ["In", 0.2473, 0.494, 0.3428], ["Ga", 0.5012, 0.2544, 0.3393], ["In", 0.7432, 0.9947, 0.3397], ["Ga", 0.4959, 0.7509, 0.3398], ["In", 0.7599, 0.5081, 0.339], ["As", 0.1151, 0.125, 0.2972], ["As", 0.385, 0.375, 0.2972], ["As", 0.1151, 0.625, 0.2972], ["As", 0.385, 0.875, 0.2972], ["As", 0.6151, 0.125, 0.2972], ["As", 0.885, 0.375, 0.2972], ["As", 0.6151, 0.625, 0.2972], ["As", 0.885, 0.875, 0.2972], ["Ga", 0.0, 0.0, 0.2547], ["In", 0.25, 0.25, 0.2547], ["Ga", 0.0, 0.5, 0.2547], ["In", 0.25, 0.75, 0.2547], ["Ga", 0.5, 0.0, 0.2547], ["In", 0.75, 0.25, 0.2547], ["Ga", 0.5, 0.5, 0.2547], ["In", 0.75, 0.75, 0.2547], ["As", 0.1151, 0.375, 0.2123], ["As", 0.385, 0.125, 0.2123], ["As", 0.1151, 0.875, 0.2123], ["As", 0.385, 0.625, 0.2123], ["As", 0.6151, 0.375, 0.2123], ["As", 0.885, 0.125, 0.2123], ["As", 0.6151, 0.875, 0.2123], ["As", 0.885, 0.625, 0.2123], ["Ga", 0.0, 0.25, 0.1698], ["In", 0.25, 0.0, 0.1698], ["Ga", 0.0, 0.75, 0.1698], ["In", 0.25, 0.5, 0.1698], ["Ga", 0.5, 0.25, 0.1698], ["In", 0.75, 0.0, 0.1698], ["Ga", 0.5, 0.75, 0.1698], ["In", 0.75, 0.5, 0.1698], ["As", 0.1151, 0.125, 0.1274], ["As", 0.385, 0.375, 0.1274], ["As", 0.1151, 0.625, 0.1274], ["As", 0.385, 0.875, 0.1274], ["As", 0.6151, 0.125, 0.1274], ["As", 0.885, 0.375, 0.1274], ["As", 0.6151, 0.625, 0.1274], ["As", 0.885, 0.875, 0.1274], ["Ga", 0.9981, 0.0029, 0.0855], ["In", 0.2491, 0.2503, 0.0828], ["Ga", 0.9977, 0.4982, 0.0842], ["In", 0.2451, 0.7553, 0.0851], ["Ga", 0.4959, 0.0064, 0.0845], ["In", 0.7439, 0.2557, 0.0838], ["Ga", 0.5025, 0.5001, 0.0851], ["In", 0.7484, 0.747, 0.082], ["As", 0.1004, 0.3657, 0.0395], ["As", 0.3793, 0.1207, 0.0398], ["As", 0.1111, 0.8807, 0.0435], ["As", 0.3817, 0.623, 0.0454], ["As", 0.6092, 0.3798, 0.0392], ["As", 0.8855, 0.13, 0.0456], ["As", 0.6046, 0.8785, 0.0409], ["As", 0.882, 0.6127, 0.0385], ["Ga", 0.9918, 0.2333, 0.9906], ["In", 0.2349, 0.0013, 0.9945], ["Ga", 0.9956, 0.7517, 0.0003], ["In", 0.223, 0.5209, 0.0075], ["Ga", 0.5, 0.2419, 0.9981], ["In", 0.7583, 0.9957, 0.0046], ["Ga", 0.4635, 0.7686, 0.0031], ["In", 0.7683, 0.4625, 0.9923], ["O", 0.4315, 0.9564, 0.687], ["O", 0.343, 0.843, 0.9786], ["O", 0.7542, 0.2479, 0.483], ["O", 0.1423, 0.4604, 0.4841], ["O", 0.1192, 0.0783, 0.534], ["O", 0.2869, 0.0974, 0.9493], ["O", 0.7539, 0.2002, 0.8875], ["O", 0.3147, 0.1871, 0.5622], ["O", 0.7938, 0.7858, 0.8273], ["O", 0.6795, 0.4711, 0.5031], ["O", 0.4991, 0.3354, 0.5907], ["Sn", 0.281, 0.6452, 0.7751], ["Sn", 0.1385, 0.82, 0.6786], ["O", 0.1726, 0.8808, 0.5647], ["O", 0.0282, 0.1113, 0.4498], ["Si", 0.9099, 0.6247, 0.9252], ["Sn", 0.3591, 0.554, 0.6971], ["Si", 0.1266, 0.2438, 0.6496], ["Sn", 0.3811, 0.6816, 0.5198], ["Sn", 0.2156, 0.0544, 0.5813], ["Sn", 0.9592, 0.7692, 0.4847], ["O", 0.8824, 0.688, 0.7557], ["Sn", 0.9774, 0.0858, 0.5037], ["Sn", 0.3291, 0.5945, 0.8632], ["O", 0.4921, 0.0548, 0.4717], ["Sn", 0.3237, 0.097, 0.6826], ["O", 0.1013, 0.6258, 0.6039], ["Sn", 0.5763, 0.3046, 0.7166], ["O", 0.0425, 0.6851, 0.5309], ["Sn", 0.5482, 0.458, 0.7942], ["Sn", 0.4153, 0.8813, 0.6306], ["O", 0.2976, 0.0115, 0.6292], ["O", 0.1283, 0.9016, 0.9397], ["O", 0.6494, 0.352, 0.6596], ["O", 0.748, 0.0331, 0.8222], ["O", 0.4467, 0.406, 0.6889], ["O", 0.9952, 0.0921, 0.9003], ["Si", 0.8111, 0.8035, 0.8728], ["O", 0.3378, 0.9947, 0.54], ["O", 0.8745, 0.6833, 0.8843], ["Sn", 0.756, 0.892, 0.5437], ["O", 0.284, 0.2557, 0.4797], ["O", 0.8839, 0.5227, 0.633], ["O", 0.4535, 0.3209, 0.7661], ["O", 0.404, 0.6639, 0.7366], ["O", 0.5282, 0.9887, 0.6087], ["O", 0.6207, 0.9692, 0.5258], ["Sn", 0.8027, 0.6358, 0.8017], ["O", 0.5383, 0.22, 0.5185], ["O", 0.7558, 0.9321, 0.5984], ["O", 0.6835, 0.9942, 0.6651], ["O", 0.8506, 0.3064, 0.9757], ["O", 0.5231, 0.5724, 0.5477], ["Sn", 0.6438, 0.6825, 0.9271], ["O", 0.0578, 0.1982, 0.6861], ["O", 0.5921, 0.8021, 0.6335], ["O", 0.9831, 0.7171, 0.9472], ["O", 0.7843, 0.5978, 0.9464], ["O", 0.2837, 0.7806, 0.6477], ["Sn", 0.2862, 0.6298, 0.6137], ["O", 0.5951, 0.5879, 0.8845], ["O", 0.2175, 0.5737, 0.6653], ["O", 0.8961, 0.8802, 0.9856], ["O", 0.0234, 0.4854, 0.7098], ["O", 0.0581, 0.6567, 0.4531], ["O", 0.9332, 0.1616, 0.8197], ["O", 0.0699, 0.2848, 0.9446], ["O", 0.4113, 0.4575, 0.898], ["O", 0.6931, 0.7274, 0.5537], ["Sn", 0.2879, 0.3217, 0.7584], ["O", 0.1535, 0.6754, 0.9888], ["Sn", 0.3228, 0.3445, 0.5762], ["Sn", 0.1591, 0.1496, 0.9195], ["O", 0.675, 0.1679, 0.7337], ["Sn", 0.1078, 0.4135, 0.9102], ["Sn", 0.0406, 0.7859, 0.582], ["O", 0.2633, 0.6048, 0.554], ["O", 0.2644, 0.2322, 0.652], ["O", 0.0501, 0.9137, 0.4874], ["O", 0.0544, 0.8715, 0.631], ["O", 0.0444, 0.3376, 0.8605], ["O", 0.6447, 0.5932, 0.8037], ["Sn", 0.5845, 0.0295, 0.7079], ["O", 0.4836, 0.1678, 0.6952], ["O", 0.0169, 0.6976, 0.6807], ["O", 0.1339, 0.0896, 0.7826], ["O", 0.1588, 0.3312, 0.7961], ["O", 0.2723, 0.787, 0.4902], ["Sn", 0.0388, 0.5337, 0.6551], ["O", 0.2644, 0.0429, 0.4679], ["O", 0.1008, 0.1722, 0.6077], ["O", 0.3915, 0.5215, 0.8124], ["Sn", 0.0762, 0.0931, 0.7307], ["O", 0.6174, 0.1582, 0.9775], ["O", 0.1167, 0.5847, 0.7857], ["Sn", 0.0264, 0.6329, 0.7365], ["Sn", 0.6539, 0.104, 0.4933], ["O", 0.2566, 0.1823, 0.7285], ["O", 0.6598, 0.9469, 0.7492], ["O", 0.6629, 0.3758, 0.9362], ["Sn", 0.7773, 0.0564, 0.768], ["O", 0.2701, 0.4799, 0.7403], ["Sn", 0.3154, 0.4217, 0.4757], ["Sn", 0.7742, 0.4029, 0.6202], ["O", 0.8827, 0.9179, 0.8844], ["O", 0.917, 0.8429, 0.5458], ["O", 0.7916, 0.724, 0.4842], ["O", 0.8916, 0.866, 0.4393], ["O", 0.3318, 0.5899, 0.4737], ["Si", 0.3383, 0.3833, 0.931], ["O", 0.4139, 0.7452, 0.5867], ["O", 0.1744, 0.982, 0.6992], ["O", 0.916, 0.0453, 0.7369], ["Sn", 0.7388, 0.2156, 0.9433], ["O", 0.2535, 0.3061, 0.9049], ["Sn", 0.8335, 0.3752, 0.5126], ["Sn", 0.2083, 0.932, 0.507], ["Sn", 0.5112, 0.4401, 0.6364], ["Sn", 0.0638, 0.4667, 0.8228], ["O", 0.3227, 0.691, 0.9094], ["Sn", 0.5796, 0.6765, 0.5932], ["O", 0.0577, 0.0902, 0.9742], ["O", 0.6676, 0.0963, 0.4344], ["O", 0.6397, 0.4286, 0.7469], ["O", 0.2411, 0.4733, 0.9479], ["O", 0.4218, 0.3302, 0.9616], ["O", 0.9718, 0.5047, 0.9207], ["O", 0.8984, 0.4375, 0.4647], ["O", 0.1595, 0.3804, 0.5612], ["Sn", 0.9639, 0.971, 0.942], ["O", 0.4487, 0.6063, 0.6485], ["O", 0.4581, 0.4048, 0.448], ["Sn", 0.0958, 0.1875, 0.8272], ["O", 0.5491, 0.6786, 0.9711], ["O", 0.5173, 0.7509, 0.499], ["O", 0.8809, 0.2757, 0.6142], ["O", 0.1978, 0.1226, 0.8643], ["O", 0.1693, 0.7368, 0.7338], ["Sn", 0.1067, 0.5302, 0.5365], ["Sn", 0.2232, 0.7651, 0.9466], ["O", 0.9041, 0.5098, 0.8181], ["Sn", 0.0096, 0.3051, 0.5798], ["O", 0.3379, 0.4621, 0.6147], ["O", 0.3926, 0.4039, 0.5277], ["O", 0.9478, 0.2401, 0.5293], ["O", 0.1707, 0.5219, 0.8665], ["O", 0.9528, 0.4536, 0.5503], ["Sn", 0.583, 0.4233, 0.8901], ["Si", 0.6471, 0.9359, 0.6254], ["O", 0.8125, 0.0601, 0.9509], ["O", 0.5849, 0.3606, 0.8391], ["O", 0.6977, 0.8149, 0.8999], ["O", 0.6275, 0.6165, 0.4421], ["Sn", 0.854, 0.0873, 0.8634], ["O", 0.6444, 0.5323, 0.6151], ["O", 0.727, 0.3615, 0.5633], ["Sn", 0.3802, 0.1318, 0.5058], ["Sn", 0.5676, 0.3842, 0.5383], ["Sn", 0.6458, 0.6414, 0.5001], ["O", 0.8218, 0.0287, 0.5094], ["O", 0.2887, 0.7171, 0.8258], ["O", 0.0882, 0.3709, 0.6349]]}, "definitions": "The barrier for holes is the channel's valence edge less the insulator's, and that for electrons is the insulator's conduction edge less the channel's. By our own rule, the glass's valence edge passes over one filled level for every 20 anions, which in oxides usually puts it 0.2 to 0.7 eV under the highest, and with nitrogen can put it further. Its conduction edge passes over up to as many empty levels that are spread over fewer than ten atoms.", "notes_on_the_results": {"why_null": "Most of this design's stacks have no gap, so charge can cross their interfaces and pin the line-up. The mean barriers are left null, as are those of each stack with no gap."}, "run_times": ["r²SCAN and HSE06 on the channel's crystal in our DFT code (8 atoms): 279 s on 16 vCPUs (AMD EPYC).", "melt, quench and vibrations of the glass with PET-MAD, 6 runs (111 atoms): 1,186 to 2,713 s each on 4 vCPUs (AMD EPYC, Intel Xeon).", "r²SCAN relaxation of the glass in our DFT code, 6 runs (111 atoms): 157 to 743 s each on 16 vCPUs (AMD EPYC, Intel Xeon).", "levels of the glass in our DFT code, once with HSE06 and twice with dielectric-dependent PBE0, 6 runs (111 atoms): 330 to 728 s each on 16 vCPUs (AMD EPYC, Intel Xeon).", "melt and quench of the insulator on the channel with PET-MAD, 10 runs (250 atoms): 795 to 1,594 s each on 16 vCPUs (AMD EPYC, Intel Xeon).", "r²SCAN relaxation of the stack in our DFT code, 10 runs (250 atoms): 312 to 698 s each on 16 vCPUs (AMD EPYC, Intel Xeon)."]}